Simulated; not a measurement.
{"formula": "GeAs2Te4", "space_group": "R-3m", "property": "electric field gradients and quadrupole couplings", "method": {"name": "r²SCAN+rVV10", "program": "dft", "known_error": "In our tests on 74 crystals, 83 quadrupole couplings of various elements lay typically 10% from the measured ones, and within 25% four times in five, though small ones can be far off."}, "notes": ["The gradients are for atoms at rest. Vzz is the tensor's principal value of largest size. A coupling is the size of eQVzz/h, for the isotope's tabulated quadrupole moment Q (Stone, IAEA, INDC(NDS)-0833, 2021). A site's number counts its element's sites in the structure's order.", "Spin–orbit coupling is left out, which can move the gradients at and beside Te. In our tests it moved some heavy elements' by next to nothing, and Bi's in Bi₂Se₃ by over half.", "The remaining notes are on the crystal's structure and ground state.", "The ground state's two gaps alone don't show whether spin–orbit coupling has inverted the bands.", "With spin–orbit coupling a gap in r²SCAN+rVV10 is usually too narrow, unless the bands are inverted, so it needn't be nearer the real one than the gap without."], "caution": "The crystal's structure or ground state is in some doubt; see the notes after the results.", "structure": {"cell": {"a": 4.094, "c": 39.771}, "sites": [["Ge", "3a", 0, 0, 0], ["As", "6c", 0, 0, 0.4237], ["Te", "6c", 0, 0, 0.1295], ["Te", "6c", 0, 0, 0.2896]], "relaxed_in": "r²SCAN+rVV10", "starting_structure": "a calculated one from the Materials Project"}, "values": {"sites": {"Ge": {"Vzz_1e21_V_per_m2": 0.81, "asymmetry": 0.0, "isotope": "73Ge", "quadrupole_coupling_size_MHz": 3.85, "highest_NQR_line_MHz": 0.642}, "As": {"Vzz_1e21_V_per_m2": 0.28, "asymmetry": 0.0, "Vzz_axis": "along c", "isotope": "75As", "quadrupole_coupling_size_MHz": 2.13, "highest_NQR_line_MHz": 1.06}, "Te1": {"Vzz_1e21_V_per_m2": -8.37, "asymmetry": 0.0}, "Te2": {"Vzz_1e21_V_per_m2": 6.99, "asymmetry": 0.0}}}, "ground_state": {"method": "r²SCAN+rVV10", "program": "dft", "energy_above_hull_meV_per_atom": 22, "magnetic_order": "none"}, "notes_on_the_results": {"notes": ["By Löwdin's projections, As's p orbital along the axis of Vzz holds 1.01 electrons, and the two across it 1.01 each on average. These counts move charge from anions to cations, so they compare only between sites with like neighbours, and to about 0.03 electron. So small an imbalance says little about the gradient.", "The remaining notes are on the crystal's structure and ground state.", "In r²SCAN+rVV10, a gap as narrow as this crystal's is often half the real one, or less."]}, "run_times": {"this_property": ["r²SCAN+rVV10 single point with electric field gradients (7 atoms, 256 k-points): 34 s on 4 vCPUs (Intel Xeon).", "r²SCAN+rVV10 single point (7 atoms, 256 k-points): 28 s on 4 vCPUs (Intel Xeon).", "Together these used 4.1 vCPU-minutes."]}}